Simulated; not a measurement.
{"formula": "La4Si4I3", "space_group": "C2/m", "property": "electric field gradients and quadrupole couplings", "method": {"name": "r²SCAN+rVV10", "program": "dft", "known_error": "In our tests on 74 crystals, 83 quadrupole couplings of various elements lay typically 10% from the measured ones, and within 25% four times in five, though small ones can be far off."}, "notes": ["The gradients are for atoms at rest. Vzz is the tensor's principal value of largest size. A coupling is the size of eQVzz/h, for the isotope's tabulated quadrupole moment Q (Stone, IAEA, INDC(NDS)-0833, 2021). A site's number counts its element's sites in the structure's order.", "Spin–orbit coupling is left out, which can move the gradients at and beside I. In our tests it moved some heavy elements' by next to nothing, and Bi's in Bi₂Se₃ by over half."], "values": {"sites": {"La1": {"Vzz_1e21_V_per_m2": -5.73, "asymmetry": 0.24, "isotope": "139La", "quadrupole_coupling_size_MHz": 28.5, "highest_NQR_line_MHz": 6.08}, "La2": {"Vzz_1e21_V_per_m2": -4.57, "asymmetry": 0.67, "isotope": "139La", "quadrupole_coupling_size_MHz": 22.8, "highest_NQR_line_MHz": 4.65}, "La3": {"Vzz_1e21_V_per_m2": 5.85, "asymmetry": 0.71, "isotope": "139La", "quadrupole_coupling_size_MHz": 29.1, "highest_NQR_line_MHz": 5.9}, "La4": {"Vzz_1e21_V_per_m2": -4.32, "asymmetry": 0.76, "isotope": "139La", "quadrupole_coupling_size_MHz": 21.5, "highest_NQR_line_MHz": 4.33}, "Si1": {"Vzz_1e21_V_per_m2": -3.71, "asymmetry": 0.34}, "Si2": {"Vzz_1e21_V_per_m2": -3.15, "asymmetry": 0.72}, "Si3": {"Vzz_1e21_V_per_m2": -2.61, "asymmetry": 0.61}, "Si4": {"Vzz_1e21_V_per_m2": -3.95, "asymmetry": 0.37}, "I1": {"Vzz_1e21_V_per_m2": 11.3, "asymmetry": 0.34, "Vzz_axis": "towards a neighbouring La", "isotope": "127I", "quadrupole_coupling_size_MHz": 188, "highest_NQR_line_MHz": 55.2}, "I2": {"Vzz_1e21_V_per_m2": 17.0, "asymmetry": 0.2, "Vzz_axis": "at 22° to its shortest bond (to La)", "isotope": "127I", "quadrupole_coupling_size_MHz": 282, "highest_NQR_line_MHz": 84.1}, "I3": {"Vzz_1e21_V_per_m2": 3.76, "asymmetry": 0.04, "Vzz_axis": "towards a neighbouring La", "isotope": "127I", "quadrupole_coupling_size_MHz": 62.5, "highest_NQR_line_MHz": 18.8}}}, "structure": {"cell": {"a": 24.465, "b": 4.26, "c": 12.574, "beta": 97.72}, "sites": [["La", "4i", 0.0042, 0, 0.1662], ["La", "4i", 0.1386, 0, 0.7088], ["La", "4i", 0.1442, 0, 0.023], ["La", "4i", 0.4255, 0, 0.5544], ["Si", "4i", 0.0233, 0, 0.591], ["Si", "4i", 0.4043, 0, 0.141], ["Si", "4i", 0.4493, 0, 0.9849], ["Si", "4i", 0.4572, 0, 0.318], ["I", "4i", 0.1333, 0, 0.2899], ["I", "4i", 0.2571, 0, 0.8692], ["I", "4i", 0.2987, 0, 0.4264]], "relaxed_in": "r²SCAN+rVV10", "starting_structure": "a calculated one from the Materials Project"}, "ground_state": {"method": "r²SCAN+rVV10", "program": "dft", "energy_above_hull_meV_per_atom": 0, "magnetic_order": "none"}, "notes_on_the_results": {"notes": ["By Löwdin's projections, I1's p orbital along the axis of Vzz holds 1.69 electrons, and the two across it 1.77 each on average; I2's p orbital along the axis of Vzz holds 1.68 electrons, and the two across it 1.81 each on average; I3's p orbital along the axis of Vzz holds 1.74 electrons, and the two across it 1.75 each on average. These counts move charge from anions to cations, so they compare only between sites with like neighbours, and to about 0.03 electron. In our tests an imbalance of under 0.2 electron followed the gradient poorly.", "At La1, La2, La3, La4, Si1, Si2, Si3 and Si4, a coarser mesh of k-points may change the gradient by up to a quarter, or by 0.04 × 10²¹ V/m² where it is small."]}, "run_times": {"this_property": ["r²SCAN+rVV10 single point with electric field gradients, 2 runs (22 atoms): 33 s (144 k-points) and 60 s (320 k-points) on 16 vCPUs (AMD EPYC).", "r²SCAN+rVV10 single point (22 atoms, 144 k-points): 57 s on 16 vCPUs (AMD EPYC).", "Together these used 40 vCPU-minutes."]}}